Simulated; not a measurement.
{"formula": "AlCrO3", "space_group": "R-3", "property": "dielectric response", "method": {"name": "r²SCAN+U (U = 1 eV on Cr) finite displacements for the vibrations and the Born charges, by forces and Berry phases, and HSE06 perturbation theory for the electronic permittivity, at 0 K, in its magnetic order", "program": "dft", "known_error": "In our tests of this method on magnetic insulators in which HSE06 gave a value, most of them with a U, the electronic permittivity was typically 5% from the measured one (12 crystals, whose mean errors reached 10%), and the static one typically 7% (15, many measured at room temperature, whose mean errors reached 21%)."}, "notes": ["Perturbation theory here doesn't take r²SCAN with spin, so the electronic permittivity is HSE06's, on the same structure.", "The indices and the reflectance, at normal incidence, hold well below the gap and above the vibrations, and the polarisability is by Clausius and Mossotti's relation. A single permittivity is a mean over directions, and the single index and the reflectance follow from the mean electronic permittivity. The principal indices are listed lowest first, and the birefringence is their spread.", "Tensors have x along a and y in the plane of a and b, and a Born tensor is that of the atom at its site's listed position, with a row for each direction of the field.", "The listed frequencies are harmonic, at Γ and transverse, with each degenerate set given once. Stability away from Γ wasn't calculated.", "The remaining notes are on the crystal's structure and ground state.", "In our tests on oxides, the gap in r²SCAN with a U missed measured ones by 0.5 eV on average, and was about as often too wide as too narrow.", "r²SCAN+U can choose the wrong magnetic order, or give one to a crystal that really has none."], "values": {"static_permittivity": 10.1, "electronic_permittivity": 4.05, "ionic_permittivity": 6.09, "refractive_index": 2.01, "principal_refractive_indices": [1.991, 2.024, 2.024], "birefringence": 0.033, "reflectance_below_the_gap": 0.113, "electronic_polarisability_Å3_per_formula_unit": 5.49, "static_permittivity_tensor": [[9.48, 0, 0], [0, 9.48, 0], [0, 0, 11.5]], "electronic_permittivity_tensor": [[4.1, 0, 0], [0, 4.1, 0], [0, 0, 3.96]], "born_charges_e": [{"site": "Cr", "mean": 2.95, "tensor": [[3.15, 0.03, 0], [-0.03, 3.15, 0], [0, 0, 2.54]]}, {"site": "Al", "mean": 3.3, "tensor": [[3.07, -0.21, 0], [0.21, 3.07, 0], [0, 0, 3.75]]}, {"site": "O", "mean": -2.08, "tensor": [[-2.12, 0.26, -0.43], [0.13, -2.03, -0.37], [-0.5, -0.39, -2.1]]}], "infrared_active_frequencies_cm-1": [353, 405, 427, 515, 545, 551, 635, 666], "permittivity_that_each_adds": [0.07, 1.31, 0.88, 0.72, 2.19, 0.4, 0.44, 0.06], "other_optical_frequencies_cm-1": [278, 326, 357, 378, 461, 481, 535, 591, 688, 738], "highest_polar_longitudinal_frequency_cm-1": 824}, "structure": {"cell": {"a": 4.856, "c": 13.397}, "sites": [["Cr", "6c", 0, 0, 0.1521], ["Al", "6c", 0, 0, 0.351], ["O", "18f", 0.0102, 0.3104, 0.2533]], "relaxed_in": "r²SCAN+U (U = 1 eV on Cr)", "starting_structure": "a guess, made by putting other elements into a known structure and scaling its cell"}, "ground_state": {"method": "r²SCAN+U", "program": "dft", "energy_above_hull_meV_per_atom": 12, "magnetic_order": "antiferromagnetic"}, "notes_on_the_results": {"notes": ["Of the 6.09 that the ions add to the mean permittivity, 2.19 comes from the vibration at 545 cm⁻¹ (kinetic energy 78% O and 12% Cr), 1.31 from that at 405 cm⁻¹ (76% O and 15% Cr) and 0.88 from that at 427 cm⁻¹ (89% O). The polar vibrations' mean frequency, weighted by what each adds and taken over inverse squares, is 485 cm⁻¹.", "The lowest optical vibration's kinetic energy is 76% Cr and 20% Al, and the highest one's 99% O.", "The structure's symmetry forbids piezoelectricity.", "For comparison, the crystal was relaxed again and calculated wholly in PBEsol, with a U of 2.8 eV on Cr. Its volume there is the same. Its gap on the k-mesh is then 3.36 eV. That gives a mean electronic permittivity of 4.70 and a static one of 10.7, with the lowest vibration at 276 cm⁻¹. That relaxation, and any run in PBEsol with phonons or Berry phases, count in this record's times, but not in its values."]}, "run_times": {"this_property": ["r²SCAN+U finite-difference Γ-point phonons with their ground state (20 atoms, 50 k-points, spin-polarised): 60 s on 16 vCPUs (AMD EPYC).", "r²SCAN+U single point with Berry-phase polarisation, 11 runs (20 atoms, 5×5×5 k-mesh, spin-polarised): 10 to 24 s each on 16 vCPUs (AMD EPYC), summing to 3.7 min.", "HSE06 single point (20 atoms, 16 k-points, spin-polarised): 12 s on 16 vCPUs (AMD EPYC).", "HSE06 DFPT permittivity and Born charges with their ground state (20 atoms, 16 k-points, further k-points of its own for the field's response, spin-polarised): 94 s on 16 vCPUs (AMD EPYC).", "PBEsol+U single point (20 atoms, 50 k-points, spin-polarised): 7 s on 4 vCPUs (AMD EPYC).", "PBEsol+U single point (20 atoms, 256 k-points, spin-polarised): 9 s on 16 vCPUs (AMD EPYC).", "PBEsol+U relaxation (20 atoms, 50 k-points, spin-polarised, 4 steps): 8 s on 16 vCPUs (AMD EPYC).", "PBEsol+U single point with band energies, 3 runs (20 atoms, 256 k-points, spin-polarised): from 11 s (bands at 69 k-points) to 13 s (bands at 80 k-points) on 16 vCPUs (AMD EPYC), summing to 35 s.", "PBEsol+U DFPT Γ-point phonons, permittivity and Born charges with their ground state (20 atoms, 50 k-points, further k-points of its own for the field's response, spin-polarised): 37 s on 16 vCPUs (AMD EPYC).", "Together these used 2.1 vCPU-hours."]}}